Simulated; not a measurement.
{"reaction": "[Sn(H₂O)₆]⁴⁺ + 2 e⁻ ⇌ [Sn(H₂O)₅]²⁺ + H₂O", "what": "Reduction of Sn(IV) with only water's ligands, at a net charge of +4, to Sn(II), with no proton", "about": "An equilibrium in water at 25 °C and infinite dilution, of the sort that decides what wet etches, cleans and polishes dissolve and keep in solution. A complex here has one central atom, and is given in its lowest form found, with whatever number of bound waters that has. Ions and ligands are crossed to fill series, so many of these species would really precipitate, polymerise or react further, or form too slowly to be seen, and none of that is considered.", "series": ["Reduction of M(IV) with only water's ligands, at a net charge of +4, to M(II), with no proton", "Reduction of Sn(IV) with only water's ligands, at a net charge of q, to Sn(II), with no proton"], "method": {"solvent": "There are two models of the water, both inside a continuum. The fuller one gives each solute 12 explicit outer waters, beyond any that are bound to its centre. The other has no outer waters. The continuum has no hydrogen bonds, and hydrates small or highly charged ions too weakly, so without outer waters a reaction that neutralises charge is often too favourable by many powers of ten.", "structures": "The learned potential OrbMol-v2, with a cheap continuum and corrections from DFT, searched the number of bound waters, the donors, the protons' places, the shape and the conformation. The lowest forms were then relaxed in B3LYP-D4 by PySCF, in C-PCM water with SMD's radii, with def2-SVP on H to F, def2-TZVP on heavier atoms (less the main groups' f functions), and diffuse functions on N, chalcogens and halogens. They were ranked by their free energy in ωB97M-V, the main method, less 8 kJ/mol for each bound water, which is our estimate of its gain from outer waters. The lowest was given outer waters, as were any close second and any likely form with one or two more bound waters, which may last only among outer ones. The lowest of those was then taken, by that method and the potential's vibrations, or by DFT's own where those were in doubt. It's used in every method. The model with no outer waters uses the form from which that cluster was begun, which needn't be its own lowest. Except under its clusters, a species is described below as it is with no outer waters.", "outer_waters": "The learned potential searched about 250 arrangements of the outer waters on that form, and B3LYP-D4 relaxed the whole of the likeliest cluster in which the solute keeps its protons and ligands. Its vibrations are from one-sided differences of DFT's forces, less the potential's estimate of their anharmonic error. A solute X has the chemical potential of X(H₂O)₁₂, less that of (H₂O)₁₂ at a twelfth of the liquid's concentration. One minimum so stands for the liquid's many arrangements. Bound waters may come off as it relaxes, which leaves more than 12 outer ones, and those further ones are subtracted at water's own chemical potential. The solute's conformation isn't searched again among the waters, so it may keep an inner hydrogen bond that they would really open. A free ligand, or an ion with only water's ligands, usually has the mean of two or three independent searches. Any CCSD(T) value with outer waters is ωB97M-V's, plus what CCSD(T) changes in the reaction without them, in which each proton is for this counted as H₃O⁺ less H₂O. There is none if a species has another form among the waters.", "free_energies": "All methods share the terms for nuclear motion: a rigid rotor with B3LYP-D4's unscaled harmonic vibrations, from differences of its forces, with Grimme's free-rotor entropy for modes under about 100 cm⁻¹. Small imaginary wavenumbers, which waters' nearly free turns often give, count as real. The terms include the spin's multiplicity and the symmetry number, which for a complex and its clusters is that of its donors on the nearest ideal polyhedron, halved if it's chiral and its ligand isn't. A linear complex has the whole molecule's, if that is larger. Other forms, conformers and orbital degeneracy aren't counted. Solutes are at 1 mol/L, and water is the pure liquid.", "further_searches": "The outer waters of [Sn(H₂O)₅]²⁺ were searched three more times than usual, since its first result was in doubt, and it has the mean of the clusters that are given below.", "energies": "Final energies are single points by PySCF, in the def2-TZVPD basis with density fitting, in SMD's continuum of water at 25 °C, with SMD18's radii for Br and I and at least 2 Å for each metal. Elements past Kr have def2's scalar-relativistic core potentials, and there is no other relativity, no spin–orbit coupling and no counterpoise correction. The second continuum is C-PCM, with 1.2 times the van der Waals radii (1.32 Å for H, and at least 2.4 Å for metals) and no surface tensions. The values in a vacuum are on the same structures. There most ions with two or more negative charges don't bind their last electrons, which only the basis holds in. CCSD(T) is a composite estimate of its basis limit in a vacuum, with ωB97M-V's solvation energy added: Hartree–Fock in quadruple zeta, MP2's correlation extrapolated from triple and quadruple zeta (both by PySCF), and Psi4's DLPNO-CCSD(T) less its local MP2 in triple zeta, with its normal cut-offs, but for a tight one on pairs and looser ones on triples. The bases are jun-cc-pV(n+d)Z for H, B to F and Al to Cl, cc-pwCVnZ for the d block, and aug-cc-pwCVnZ less its highest diffuse shell for the heavier p block, with core potentials from Cu on. The d block's outer cores and the heavier p block's d shells are correlated, and other cores are frozen. On 14 small reactions of ours, the local approximation was 0.014 eV (0.6% of their mean size) from canonical CCSD(T) on average, and at most 0.04 eV (3%), and bound every complex a little too weakly.", "water": "With outer waters, a water molecule's chemical potential is the step from (H₂O)₁₂ to (H₂O)₁₃, by the means of about 16 searches of each. Without them, it's that of one molecule in the continuum, at 55.34 mol/L.", "protons": "With outer waters, the proton's chemical potential is calculated, as the step from (H₂O)₁₂ to H⁺(H₂O)₁₂. Without them it isn't calculated: its hydration free energy is −1112.5 kJ/mol, which Tissandier and colleagues derived from measurements (as given by Kelly, Cramer and Truhlar, J. Phys. Chem. B 111, 408).", "electrons": "The electron is at the standard hydrogen electrode, with H₂ gas at 1 bar calculated in the same method.", "properties": "Charges, spins and Wiberg's bond orders are of ωB97M-V's orbitals in SMD, in intrinsic atomic orbitals that are built on the free atoms' Hartree–Fock orbitals. The frontier levels are that calculation's too, where the lowest empty one is often a diffuse state, and the dipole is about the centre of mass.", "tests": "Of 464 species that were searched again with twice the starts, 13 came out over 14 kJ/mol lower with outer waters, which is 2.5 powers of ten in a constant, and 13 as much higher. The largest fall was 25 kJ/mol. Of 925 searches of outer waters on ions that had several, 1 ended over 25 kJ/mol above their middle one, or the lower of two. Such a stray is left out, but wouldn't be noticed in a complex with a ligand, which nearly always has only one. In 189 reactions with no outer waters, ωB97M-V/def2-QZVPPD was 2.9 kJ/mol from the main method on average (4.2% of their free energies' mean size). In 189 reactions with no outer waters, ωB97M-V by Psi4 was 0.9 kJ/mol from the main method on average (1.3% of their free energies' mean size).", "runs": "The runs below include those on rival forms, whose warnings needn't apply to the forms that are used."}, "results": [{"model": "with 12 outer waters", "equation": "[Sn(H₂O)₆]⁴⁺ + 2 e⁻ ⇌ [Sn(H₂O)₅]²⁺ + H₂O", "known_error": "Against 76 potentials that were measured, or follow from measured constants, ωB97M-V's values with 12 outer waters were 0.20 V off on average (34% of their mean size), with a mean error of +0.12. The other methods' average misses were: PBE0-D3(BJ) 0.19, r²SCAN-D4 0.31, CCSD(T) 0.08 (on 12). Between like-charged cases that differ only in the ion or the ligand, the 104 changes were off by 35% of their measured mean size, and 96% of the 83 of 0.2 V or more had the right sign. Within one oxidation state, the 46 changes were off by 14% of their measured mean size, and 100% of the 35 of 0.2 V or more had the right sign. The check of ωB97M-V, whose marks were 0.3 V, 50% and 85%, was passed. For the 4 with this ion, the mean error was −0.08. For the 47 with only water's ligands, the mean error was +0.14, with a standard deviation of 0.27. Too few have this case's charges to give an error for those.", "scatter": "Independent searches of one solute's outer waters scatter by about 6 kJ/mol, which here is a standard deviation of about 0.03 in the value.", "standard potential against the hydrogen electrode, in V": {"ωB97M-V": 0.41, "PBE0-D3(BJ)": 0.49, "r²SCAN-D4": 0.35, "CCSD(T)": 0.37}, "agreement": "The 4 methods agree in sign, and span 0.14, or 34% of ωB97M-V's value. They share the structures and the model of the water, whose errors aren't in that spread."}, {"model": "with no outer waters", "equation": "[Sn(H₂O)₆]⁴⁺ + 2 e⁻ ⇌ [Sn(H₂O)₅]²⁺ + H₂O", "known_error": "Against 76 potentials that were measured, or follow from measured constants, ωB97M-V's values with no outer waters were 0.47 V off on average (83% of their mean size), with a mean error of +0.43. The other methods' average misses were: PBE0-D3(BJ) 0.36, r²SCAN-D4 0.27, LC-ωPBE-D3(BJ) 0.44, CCSD(T) 0.29 (on 12). Between like-charged cases that differ only in the ion or the ligand, the 104 changes were off by 29% of their measured mean size, and 99% of the 83 of 0.2 V or more had the right sign. Within one oxidation state, the 46 changes were off by 18% of their measured mean size, and 100% of the 35 of 0.2 V or more had the right sign. The check of ωB97M-V, whose marks were 0.3 V, 50% and 85%, was missed. For the 4 with this ion, the mean error was +0.70. For the 47 with only water's ligands, the mean error was +0.43, with a standard deviation of 0.37. Too few have this case's charges to give an error for those.", "standard potential against the hydrogen electrode, in V": {"ωB97M-V": 1.49, "PBE0-D3(BJ)": 1.41, "r²SCAN-D4": 1.32, "LC-ωPBE-D3(BJ)": 1.18, "CCSD(T)": 1.35}, "agreement": "The 5 methods agree in sign, and span 0.31, or 21% of ωB97M-V's value. They share the structures and the model of the water, whose errors aren't in that spread.", "in_another_continuum": {"ωB97M-V in C-PCM": 2.19}}], "free_energy's_parts_kJ_per_mol, with H₂ as the reductant": {"ωB97M-V energy in a vacuum": -469.4, "ωB97M-V SMD solvation": 2508.2, "the protons' cited hydration": -2225.1, "B3LYP-D4 nuclear motion, with spin and symmetry": -100.7, "total with no outer waters": -286.9, "ωB97M-V change to the model with outer waters": 208.3, "total with 12 outer waters": -78.6}, "species": [{"species": "[Sn(H₂O)₆]⁴⁺", "spin": "singlet", "coordination_number": 6, "shape": "octahedral", "bonds_to_the_centre": [{"donor": "H₂O", "B3LYP-D4_lengths_Å": [2.082, 2.083, 2.085, 2.088, 2.09, 2.093], "ωB97M-V_bond_orders": [0.45, 0.45, 0.45, 0.45, 0.45, 0.45]}], "ωB97M-V_charges_e": {"Sn": 2.19, "H₂O, on average": 0.3}, "most_positive_proton": {"on": "O", "ωB97M-V_charge_e": 0.482, "B3LYP-D4_bond_length_Å": 0.98}, "ωB97M-V_levels_eV": {"highest filled": -14.3, "lowest empty": -1.283}, "ωB97M-V_dipole_D": 4.66, "ωB97M-V_SMD_solvation_energy_kJ_per_mol": -3456.5, "CCSD_T1_diagnostic": 0.011, "B3LYP-D4_zero_point_energy_kJ_per_mol": 399.6, "symmetry_number": 24, "searched": {"relaxations by the learned potential": 264, "constitutions ranked by DFT": 5, "forms that DFT began to relax": 6}, "other_forms": [{"form": "[Sn(H₂O)₇]⁴⁺", "spin": "singlet", "shape": "capped trigonal prismatic", "donors": {"H₂O": 7}, "free_energy_above_it_with_no_outer_waters_kJ_per_mol": {"ωB97M-V": 7.9, "PBE0-D3(BJ)": 12.5, "r²SCAN-D4": 1.8, "LC-ωPBE-D3(BJ)": 16.9}}], "B3LYP-D4_harmonic_wavenumbers_cm⁻¹": "100 109 118 128 136 144 153 157 168 173 177 186 189 200 216 409 412 420 431 443 454 494 506 536 541 546 561 812 825 836 850 867 872 1577 1581 1591 1595 1607 1615 3630 3633 3634 3638 3638 3651 3704 3705 3705 3708 3710 3710", "B3LYP-D4_atoms_Å": "Sn 0.000 0.000 0.000; O 1.881 0.848 -0.318; O -0.658 1.686 1.036; O -1.908 -0.799 0.244; O 0.624 -0.802 1.830; O -0.647 0.907 -1.759; O 0.559 -1.742 -1.010; H 2.649 0.248 -0.421; H 2.154 1.600 0.248; H -0.752 2.532 0.553; H -0.275 1.873 1.918; H -2.466 -0.448 0.968; H -2.019 -1.772 0.213; H 1.582 -0.948 1.974; H 0.140 -1.570 2.200; H -1.440 0.553 -2.212; H 0.025 1.127 -2.437; H 0.722 -1.696 -1.975; H 1.249 -2.312 -0.610", "forms_compared_with_outer_waters": {"about": "Each is from its own search, and as DFT left it. Their free energies are by ωB97M-V and the learned potential's vibrations, and are unsure by about 10 kJ/mol. ", "forms": [{"form": "[Sn(H₂O)₆]⁴⁺", "spin": "singlet", "shape": "octahedral", "donors": {"H₂O": 6}, "free_energy_kJ_per_mol": 0}, {"form": "[Sn(H₂O)₇]⁴⁺", "spin": "singlet", "shape": "capped octahedral", "donors": {"H₂O": 7}, "free_energy_kJ_per_mol": 28}]}, "its_clusters_with_outer_waters": [{"hydrogen_bonds_given_to_the_outer_waters": 12, "hydrogen_bonds_taken_from_them": 0, "ωB97M-V_charge_on_them_e": 1.43, "B3LYP-D4_bonds_to_the_centre_Å": {"H₂O": [2.072, 2.072, 2.074, 2.082, 2.094, 2.101]}, "ωB97M-V_chemical_potential_less_that_with_no_outer_waters_kJ_per_mol": -213.6}, {"hydrogen_bonds_given_to_the_outer_waters": 12, "hydrogen_bonds_taken_from_them": 0, "ωB97M-V_charge_on_them_e": 1.35, "B3LYP-D4_bonds_to_the_centre_Å": {"H₂O": [2.071, 2.077, 2.079, 2.09, 2.093, 2.118]}, "ωB97M-V_chemical_potential_less_that_with_no_outer_waters_kJ_per_mol": -195.9}], "the_first_cluster's_B3LYP-D4_atoms_Å": "Sn 0.000 0.000 0.000; O 1.976 0.580 -0.376; O -0.202 1.703 1.164; O -1.944 -0.620 0.374; O 0.674 -1.015 1.712; O -0.719 1.105 -1.599; O 0.282 -1.645 -1.244; H 2.348 0.383 -1.328; H 2.625 0.234 0.297; H -1.019 2.300 0.967; H -0.137 1.564 2.171; H -2.613 -0.022 0.834; H -2.181 -1.596 0.553; H 1.662 -0.994 1.847; H 0.320 -1.954 1.921; H -1.585 0.744 -2.041; H -0.099 1.401 -2.337; H -0.436 -1.837 -1.940; H 0.536 -2.542 -0.835; O -1.592 -2.306 -2.906; H -1.809 -3.169 -2.470; H -1.296 -2.522 -3.804; O -2.781 0.152 -2.734; H -2.529 -0.800 -2.808; H -3.565 0.174 -2.164; O 0.736 -4.012 -0.304; H 1.603 -4.427 -0.426; H 0.569 -3.970 0.667; O 0.043 1.303 3.707; H -0.700 1.624 4.244; H 0.036 0.338 3.815; O -2.560 -3.075 0.855; H -3.467 -3.218 1.168; H -2.432 -3.652 0.056; O -0.223 -3.370 2.161; H -1.171 -3.361 1.873; H -0.193 -3.725 3.063; O 2.832 0.224 -2.730; H 2.699 -0.688 -3.034; H 2.168 0.766 -3.218; O 0.806 1.859 -3.602; H 1.041 2.802 -3.592; H 0.360 1.714 -4.453; O -3.752 0.900 1.494; H -3.814 0.827 2.460; H -4.646 0.716 1.162; O -2.287 3.118 0.752; H -2.404 3.335 -0.186; H -2.970 2.437 0.953; O -1.806 -4.482 -1.318; H -2.106 -5.380 -1.529; H -0.862 -4.556 -1.049; O 3.295 -0.570 1.655; H 3.929 -1.282 1.466; H 3.708 -0.022 2.342"}, {"species": "[Sn(H₂O)₅]²⁺", "spin": "singlet", "coordination_number": 5, "shape": "irregular, and nearest to square pyramidal", "bonds_to_the_centre": [{"donor": "H₂O", "B3LYP-D4_lengths_Å": [2.319, 2.481, 2.482, 2.491, 2.507], "ωB97M-V_bond_orders": [0.33, 0.26, 0.25, 0.25, 0.25]}], "ωB97M-V_charges_e": {"Sn": 1.26, "H₂O, on average": 0.15}, "most_positive_proton": {"on": "O", "ωB97M-V_charge_e": 0.44, "B3LYP-D4_bond_length_Å": 0.973}, "ωB97M-V_levels_eV": {"highest filled": -10.221, "lowest empty": 0.489}, "ωB97M-V_dipole_D": 5.11, "ωB97M-V_SMD_solvation_energy_kJ_per_mol": -917.5, "CCSD_T1_diagnostic": 0.0118, "B3LYP-D4_zero_point_energy_kJ_per_mol": 315.7, "symmetry_number": 4, "searched": {"relaxations by the learned potential": 264, "constitutions ranked by DFT": 10, "forms that DFT began to relax": 6}, "other_forms": [{"form": "[Sn(H₂O)₆]²⁺", "spin": "singlet", "shape": "pentagonal pyramidal", "donors": {"H₂O": 6}, "free_energy_above_it_with_no_outer_waters_kJ_per_mol": {"ωB97M-V": 6.6, "PBE0-D3(BJ)": 8.4, "r²SCAN-D4": 5.4, "LC-ωPBE-D3(BJ)": 10.0}}, {"form": "[Sn(H₂O)₄]²⁺", "spin": "singlet", "shape": "seesaw", "donors": {"H₂O": 4}, "free_energy_above_it_with_no_outer_waters_kJ_per_mol": {"ωB97M-V": 3.4, "PBE0-D3(BJ)": 4.0, "r²SCAN-D4": 6.8, "LC-ωPBE-D3(BJ)": -0.4}}], "B3LYP-D4_harmonic_wavenumbers_cm⁻¹": "79i 11 47 68 77 85 93 109 116 142 151 162 191 204 207 238 270 387 391 394 428 487 511 532 552 562 678 1564 1570 1577 1577 1594 3717 3735 3736 3737 3739 3794 3814 3815 3816 3817", "B3LYP-D4_atoms_Å": "Sn 0.000 0.000 0.000; O -1.956 -0.804 1.299; O -0.844 1.797 1.198; O 1.048 -0.254 2.245; O -1.853 0.934 -1.359; O 1.454 1.979 -0.505; H -1.722 -1.463 1.975; H -2.636 -1.230 0.749; H -0.200 2.301 1.725; H -1.544 1.520 1.815; H 1.131 0.569 2.756; H 1.946 -0.626 2.207; H -1.738 0.793 -2.314; H -1.982 1.892 -1.252; H 1.675 2.553 0.248; H 2.310 1.715 -0.884", "forms_compared_with_outer_waters": {"about": "Each is from its own search, and as DFT left it. Their free energies are by ωB97M-V and the learned potential's vibrations, and are unsure by about 10 kJ/mol. ", "forms": [{"form": "[Sn(H₂O)₅]²⁺", "spin": "singlet", "shape": "square pyramidal", "donors": {"H₂O": 5}, "free_energy_kJ_per_mol": 0}, {"form": "[Sn(H₂O)₆]²⁺", "spin": "singlet", "shape": "pentagonal pyramidal", "donors": {"H₂O": 6}}]}, "its_clusters_with_outer_waters": [{"hydrogen_bonds_given_to_the_outer_waters": 8, "hydrogen_bonds_taken_from_them": 2, "ωB97M-V_charge_on_them_e": 0.56, "B3LYP-D4_bonds_to_the_centre_Å": {"H₂O": [2.218, 2.295, 2.387, 2.653, 2.821]}, "ωB97M-V_chemical_potential_less_that_with_no_outer_waters_kJ_per_mol": -32.2}, {"hydrogen_bonds_given_to_the_outer_waters": 9, "hydrogen_bonds_taken_from_them": 3, "ωB97M-V_charge_on_them_e": 0.55, "B3LYP-D4_bonds_to_the_centre_Å": {"H₂O": [2.281, 2.332, 2.442, 2.587, 2.758]}, "ωB97M-V_chemical_potential_less_that_with_no_outer_waters_kJ_per_mol": -6.0}, {"hydrogen_bonds_given_to_the_outer_waters": 9, "hydrogen_bonds_taken_from_them": 2, "ωB97M-V_charge_on_them_e": 0.58, "B3LYP-D4_bonds_to_the_centre_Å": {"H₂O": [2.224, 2.322, 2.39, 2.698, 2.752]}, "ωB97M-V_chemical_potential_less_that_with_no_outer_waters_kJ_per_mol": -17.1}, {"hydrogen_bonds_given_to_the_outer_waters": 10, "hydrogen_bonds_taken_from_them": 2, "ωB97M-V_charge_on_them_e": 0.6, "B3LYP-D4_bonds_to_the_centre_Å": {"H₂O": [2.259, 2.321, 2.441, 2.565, 2.777]}, "ωB97M-V_chemical_potential_less_that_with_no_outer_waters_kJ_per_mol": -20.9}, {"hydrogen_bonds_given_to_the_outer_waters": 10, "hydrogen_bonds_taken_from_them": 2, "ωB97M-V_charge_on_them_e": 0.63, "B3LYP-D4_bonds_to_the_centre_Å": {"H₂O": [2.229, 2.364, 2.514, 2.525, 2.742]}, "ωB97M-V_chemical_potential_less_that_with_no_outer_waters_kJ_per_mol": -21.6}], "the_first_cluster's_B3LYP-D4_atoms_Å": "Sn 0.000 0.000 0.000; O -2.295 -0.341 1.286; O -0.314 1.848 1.186; O 1.271 -0.522 2.464; O -1.502 0.962 -1.444; O 1.677 1.394 -0.971; H -2.000 -0.628 2.188; H -2.770 -1.097 0.906; H 0.281 2.643 1.126; H -0.699 1.842 2.103; H 1.818 0.229 2.822; H 1.871 -1.280 2.393; H -1.157 1.160 -2.359; H -1.976 1.794 -1.131; H 1.376 2.186 -1.489; H 2.326 1.738 -0.303; O 0.799 3.512 3.984; H 0.802 4.066 4.779; H -0.068 3.042 3.973; O 1.168 4.090 1.319; H 1.094 4.074 2.301; H 2.052 3.714 1.109; O -2.773 3.139 -0.625; H -3.075 2.888 0.277; H -2.061 3.808 -0.507; O 2.682 1.586 3.359; H 2.065 2.280 3.693; H 3.344 1.423 4.072; O -3.566 2.049 1.828; H -3.264 1.140 1.592; H -4.516 1.975 2.004; O 0.849 3.531 -2.436; H 0.308 4.111 -1.840; H 1.551 4.094 -2.797; O -1.126 -0.742 3.689; H -1.219 -1.456 4.338; H -0.194 -0.775 3.351; O -1.453 1.981 3.632; H -1.420 1.022 3.854; H -2.330 2.126 3.213; O -0.564 1.677 -3.857; H 0.056 1.041 -4.246; H 0.000 2.396 -3.484; O -0.605 4.879 -0.575; H -0.720 5.839 -0.632; H 0.022 4.720 0.173; O 3.340 2.453 0.895; H 3.238 2.094 1.816; H 4.287 2.599 0.754; O 4.541 1.133 5.337; H 4.387 0.305 5.820; H 5.446 1.049 4.995"}], "run_times": ["a search by a learned potential (OrbMol-v2, with a cheap continuum), with single points by B3LYP-D4 in C-PCM water in PySCF, 3 runs (3 to 22 atoms): 18 to 235 s each on 8 vCPUs (AMD EPYC).", "relaxation of the likeliest forms by B3LYP-D4 in C-PCM water, in PySCF, 3 runs (13 to 22 atoms): 118 to 631 s each on 8 vCPUs (AMD EPYC).", "a search by a learned potential (OrbMol-v2, with a cheap continuum), with single points and forces by B3LYP-D4 in C-PCM water in PySCF, 2 runs (19 to 22 atoms): 160 to 189 s each on 8 vCPUs (AMD EPYC, Intel Xeon).", "relaxation of the likeliest forms by B3LYP-D4 in C-PCM water, in PySCF (3 atoms): 17 s on 4 vCPUs (AMD EPYC).", "vibrations by B3LYP-D4 in C-PCM water, in PySCF, 3 runs (2 to 13 atoms): 5 to 442 s each on 4 vCPUs (AMD EPYC).", "def2-TZVPD single points in PySCF, in four functionals in SMD water, and in ωB97M-V also in C-PCM and a vacuum, 10 runs (2 to 22 atoms): 5 to 526 s each on 4 vCPUs (AMD EPYC, Intel Xeon).", "vibrations by B3LYP-D4 in C-PCM water, in PySCF, 4 runs (16 to 22 atoms): 189 to 585 s each on 16 vCPUs (AMD EPYC).", "a search of outer waters by a learned potential (OrbMol-v2, with a cheap continuum), 11 runs (52 to 58 atoms): 580 to 1,509 s each on 32 vCPUs (AMD EPYC, Intel Xeon).", "relaxation with outer waters by B3LYP-D4 in C-PCM water, in PySCF, 11 runs (52 to 58 atoms): 406 to 1,214 s each on 16 vCPUs (AMD EPYC, Intel Xeon).", "def2-TZVPD single points in PySCF, in three functionals in SMD water, 9 runs (52 to 55 atoms): 682 to 1,086 s each on 16 vCPUs (AMD EPYC, Intel Xeon).", "def2-TZVPD single points in PySCF, in three functionals in SMD water, 2 runs (58 atoms): 620 to 871 s each on 32 vCPUs (AMD EPYC, Intel Xeon).", "vibrations with outer waters by B3LYP-D4 in C-PCM water, in PySCF, 14 runs (52 to 55 atoms): 1,207 to 1,921 s each on 32 vCPUs (AMD EPYC, Intel Xeon).", "relaxation by B3LYP-D4 in C-PCM water, in PySCF (2 atoms): 17 s on 4 vCPUs (AMD EPYC)."]}